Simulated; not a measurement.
{"formula": "Mo2C", "space_group": "Pnnm", "property": "orbital make-up of the electronic states", "method": {"name": "r²SCAN, with Löwdin's projections of the states", "program": "our DFT code", "known_error": "In our tests on 61 crystals, our DFT code and VASP agreed within 0.05 eV on a centre and 1 point on a share nine times in ten, but another choice of orbitals often changes a share by 10 to 60% of itself, and typically moves a centre by 0.1 eV, or by 0.3 for an early metal's d and 0.7 for a metal's p."}, "notes": ["Our DFT code projects the states on free atoms' orbitals, made orthogonal by Löwdin's method, and our own script averages over energy, so counts and shares are approximate.", "A shell's centre is the mean energy of the middle 80% of its filled states, over all its element's atoms, and its marks are the means around their 10% and 90% points. Its count includes its share of the bonds, so a formally empty shell has one too.", "Energies are from the Fermi level, and states are counted down to −17 eV. A shell may have gaps between its marks, so its centre is a mean and needn't be a level. Weight in a distant band can pull a mark far out, and the centre too.", "Densities of states are of both spins, and are converged to about 5%, except beside narrow peaks and in dips. Those at the Fermi level are averaged over about 0.1 eV, so beside a steep edge they take in its tail.", "The rest of the states lies in shells that aren't named, such as most elements' outer s, or in no orbital, as between the atoms. Most metals' empty p shells aren't projected on, so their neighbours' counts and shares take in part of that weight."], "structure": {"cell": {"a": 4.694, "b": 5.247, "c": 3.019}, "sites": [["Mo", "4g", 0.2415, 0.345, 0], ["C", "2a", 0, 0, 0]], "relaxed_in": "r²SCAN", "starting_structure": "a calculated one from the Alexandria database"}, "values": {"filled_shells": {"Mo 4d": {"electrons_per_atom": 5.1, "centre_eV": -3.42, "lower_mark_eV": -7.6, "upper_mark_eV": -0.8}, "C 2p": {"electrons_per_atom": 3.2, "centre_eV": -5.47, "lower_mark_eV": -7.0, "upper_mark_eV": -3.1}}, "states_at_the_fermi_level_per_eV_per_atom": 0.56, "mean_states_per_eV_per_atom_in_ranges_from_the_fermi_level": {"−1.5 to 0 eV": 0.49, "−0.3 to 0 eV": 0.49, "0 to 0.3 eV": 0.62, "0 to 1.5 eV": 0.71}, "shares_at_the_fermi_level_percent": {"Mo 4d": 92, "C 2p": 5, "the rest": 3}, "states_at_the_fermi_level_per_eV_per_atom_of_its_element": {"Mo 4d": 0.77, "C 2p": 0.089}}, "ground_state": {"method": "r²SCAN", "program": "our DFT code", "energy_above_hull_meV_per_atom": 0, "magnetic_order": "none"}, "notes_on_the_results": {"notes": ["Within 1.5 eV of the Fermi level the density of states, per eV and atom and averaged over about 0.1 eV, is highest (0.89) at the upper end of that range. Within 1.5 eV of the Fermi level it is lowest (0.43) at the lower end of that range."]}, "run_times": {"this_property": ["Our DFT code, r²SCAN single point with density of states (6 atoms, 672 k-points, 4,004-point k-mesh for the density of states): 12 s on 16 vCPUs (AMD EPYC)."]}}